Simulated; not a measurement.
{"property": "formation energy and charge levels of a defect in a 2D semiconductor or insulator", "host": "monolayer WS₂ (2H)", "formula": "WS2", "defect": "H on a site of S", "symbol": "H_S", "series": ["Atoms on a site of S, in monolayer WS₂, with what is put in changing", "Monolayers with H on the site of an anion, with the host changing", "H_S in monolayer WS₂, with the biaxial strain changing"], "method": "Plane-wave PAW DFT in our DFT code, on a free-standing monolayer that repeats only in its plane, with no symmetry and no vibrations. r²SCAN+rVV10 made 68 rough relaxations in a cell of 48 sites at one k-point, from different sites, remade bonds, random moves and net spins, and from the lowest neutral shapes among 120 relaxations in the learned potential PET-MAD and in another. r²SCAN+rVV10 relaxed the lowest few at each charge in the main cell of 108 sites at Γ, and HSE06, which has no dispersion here, relaxed the lowest few of those, and each charge's shape at the next. r²SCAN+rVV10 also tried HSE06's lowest. rev-vdW-DF2 relaxed only r²SCAN+rVV10's lowest, or failing that HSE06's. Each of these three functionals has its own lattice, which is held. Forces were brought under 0.025 eV/Å. The charges from −2 to +2 were tried. The screened hybrid is a single point on HSE06's structure. It is r²SCAN with a share of exact exchange that follows the sheet's calculated screening, from 7% at short range to 100% at long range. Spin–orbit coupling is only in the values that name it, which are single points with any moment along the normal. Each listed charge's lowest state in the main cell was tested by our DFT code's search for lower electronic states. A charged cell is corrected to a lone defect by our own form of the dielectric-slab correction (after Komsa and others, Phys. Rev. X 4, 031044), with r²SCAN+rVV10's static polarisabilities and the far atoms' potentials. The large cell has 243 sites.", "lab_check_and_known_error": "This kind missed its lab check for levels, sites and ionisation energies, and passed it for the type of doping. The levels were measured by tunnelling in Mo and W dichalcogenides on substrates, while these sheets are free, and are themselves uncertain by 0.1 to 0.35 eV. With spin–orbit shifts added, HSE06's one-electron levels missed 21 measured depths by 0.30 eV on average (14% of the gap, against a mark of 10%), mostly by being shallower, and ordered 87% of clearly different pairs rightly. Its charge transition levels missed 12 by 0.29 eV (15%), the screened hybrid's by 0.27 (14%), and both ordered only 55% rightly. HSE06 had the measured type of doping in 24 of 26 cases, and the site, shape or spin in 10 of 14, some of them measured on thicker crystals, and two hosts' ionisation energies missed by 3% on average. Before doubtful measurements were set aside those were 25 of 29, 10 of 15 and, for three hosts, 6%. No formation energy was checked against a measurement. In r²SCAN+rVV10, and mostly in Mo and W dichalcogenides, a cell about twice as large moved formation energies and levels by 0.02 eV on average (under 1% of the mean energy or gap), though a shallow carrier's can move by 0.2. In that functional VASP repeated 49 formation energies to 0.02 eV on average (0.7% of their mean size), and 99 levels to under 0.01 eV (0.3% of the gap). In 59 cases from across this kind, a search with three times the starts found an HSE06 state that was over 0.1 eV lower (4% of a typical gap) at 10 of 195 charges, by up to 0.85 eV, though at none in a Mo or W dichalcogenide.", "definitions": "A defect counts as named while its guests stay near their sites and no other atom leaves its own by most of a bond. Other defects of the same atoms, such as swaps, weren't searched in full. Charge transition levels are thermodynamic, between the lowest shapes and spins found at each charge, and include the weakly screened energy of charging a sheet in vacuum. Of the band gaps, only the screened hybrid's and G₀W₀'s have that energy too, so a level just beyond another method's edge (a negative depth) can be inside a free sheet's gap. The screened hybrid's depths can be a few tenths of an eV too large, as its gap is mostly wider than G₀W₀'s and lacks spin–orbit coupling. A substrate or a dielectric would narrow the gap, and make donors and acceptors shallower. A carrier spreads over the cell if its mean weight on the outer half of the atoms is over 60% of that on all. A charge that is only such a carrier isn't counted, and a method that doesn't hold a charge has no value for its levels. A defect that is positive at mid-gap acts as a donor, and one that is negative as an acceptor, while a neutral one may still be a deep trap. There two charges are given where a level lies within 0.1 eV, and a neutral defect's spread carrier counts as given up. The screening length is 2π times the in-plane polarisability. One-electron levels are Kohn–Sham eigenvalues above that method's valence band, aligned by the far atoms with no charge correction. They're among the ten bands on either side of the last filled one, less those that spread over the cell. Without spin or spin–orbit coupling each holds two electrons. HSE06's solid reservoirs have r²SCAN+rVV10's cells, which are scaled to its own minimum unless they hold layers, chains or molecules. In a limit that is rich in one of the host's elements, the monolayer sets the other's, and no further compound is considered. A method in which the monolayer is unstable against its elements has no such limits. Heights count from the bent sheet, and nearest atoms are in Å from the defect's middle, with z along the normal. Moments are Hirshfeld's. A small v is a vacancy.", "notes": ["At the charge +2, r²SCAN+rVV10 didn't hold a further hole at the defect.", "In r²SCAN+rVV10 the level to the charge -2 lies well inside the conduction band, and isn't listed."], "host_values": {"lattice_constants_Å": {"HSE06": [3.159], "r²SCAN+rVV10": [3.17], "rev-vdW-DF2": [3.173]}, "bonds_in_HSE06_Å": {"W–S": [2.4]}, "band_gap_eV": {"HSE06": 2.36, "screened hybrid": 2.93, "r²SCAN+rVV10": 1.97, "rev-vdW-DF2": 1.86, "r²SCAN+rVV10 with spin–orbit coupling": 1.71, "G₀W₀ from r²SCAN, on HSE06's structure": 2.7}, "valence_band_from_the_vacuum_eV": {"HSE06": -6.11, "screened hybrid": -6.43, "r²SCAN+rVV10": -5.95, "rev-vdW-DF2": -5.93, "r²SCAN+rVV10 with spin–orbit coupling": -5.72}, "static_screening_length_in_r²SCAN+rVV10_Å": 37.7, "formation_energy_eV_per_formula_unit": {"HSE06": -2.74, "r²SCAN+rVV10": -2.55, "rev-vdW-DF2": -2.49}}, "formation_energy_when_neutral_eV": {"from H₂ gas and α-S": {"HSE06": 2.9, "r²SCAN+rVV10": 2.92, "rev-vdW-DF2": 2.89, "r²SCAN+rVV10 in the large cell": 2.92}, "on the two limits": "They are lower bounds, since a guest's own compounds with the host's elements may form first, which can raise them by several eV.", "W-rich, with H from H₂ gas": {"HSE06": 1.52, "r²SCAN+rVV10": 1.65, "rev-vdW-DF2": 1.64}, "S-rich, with H from H₂ gas": {"HSE06": 2.9, "r²SCAN+rVV10": 2.92, "rev-vdW-DF2": 2.89}}, "charge_with_the_Fermi_level_at_mid_gap": {"HSE06": "0", "screened hybrid": "0", "r²SCAN+rVV10": "0", "rev-vdW-DF2": "0"}, "charges_stable_within_the_gap": {"HSE06": [1, 0, -1], "screened hybrid": [1, 0, -1]}, "charge_transition_levels": [{"transition": "(+1/0)", "from_the_vacuum_eV": {"HSE06": -5.4, "screened hybrid": -5.41, "r²SCAN+rVV10": -5.4, "rev-vdW-DF2": -5.43, "r²SCAN+rVV10 with spin–orbit coupling": -5.39, "r²SCAN+rVV10 in the large cell": -5.41}, "above_the_valence_band_eV": {"HSE06": 0.71, "screened hybrid": 1.02, "r²SCAN+rVV10": 0.55, "rev-vdW-DF2": 0.5, "r²SCAN+rVV10 with spin–orbit coupling": 0.33, "r²SCAN+rVV10 in the large cell": 0.54}, "below_the_conduction_band_eV": {"HSE06": 1.65, "screened hybrid": 1.91, "r²SCAN+rVV10": 1.42, "rev-vdW-DF2": 1.36, "r²SCAN+rVV10 with spin–orbit coupling": 1.38, "r²SCAN+rVV10 in the large cell": 1.43}}, {"transition": "(0/-1)", "from_the_vacuum_eV": {"HSE06": -4.27, "screened hybrid": -4.3, "r²SCAN+rVV10": -4.29, "rev-vdW-DF2": -4.3, "r²SCAN+rVV10 with spin–orbit coupling": -4.27, "r²SCAN+rVV10 in the large cell": -4.29}, "above_the_valence_band_eV": {"HSE06": 1.84, "screened hybrid": 2.13, "r²SCAN+rVV10": 1.66, "rev-vdW-DF2": 1.63, "r²SCAN+rVV10 with spin–orbit coupling": 1.45, "r²SCAN+rVV10 in the large cell": 1.66}, "below_the_conduction_band_eV": {"HSE06": 0.52, "screened hybrid": 0.8, "r²SCAN+rVV10": 0.32, "rev-vdW-DF2": 0.23, "r²SCAN+rVV10 with spin–orbit coupling": 0.26, "r²SCAN+rVV10 in the large cell": 0.32}}], "agreement_of_the_methods": "HSE06, r²SCAN+rVV10 and rev-vdW-DF2 agree on the sign of the formation energy from the elements, and span 0.03 eV, or 1% of the largest. HSE06, screened hybrid, r²SCAN+rVV10 and rev-vdW-DF2 agree on its charge at mid-gap. From the vacuum, the 4 functionals' (+1/0) levels span 0.03 eV, or 1% of HSE06's gap. From the vacuum, the 4 functionals' (0/-1) levels span 0.03 eV, or 1% of HSE06's gap.", "states": [{"charge": 1, "method": "HSE06", "net_spin_μB": 0, "structure": "One H lies 0.60 Å inwards from a site of S, with 3 W at 2.04 Å.", "Bader_charges_e": ["H -0.43"], "one_electron_levels_in_the_gap_eV": {"HSE06": ["1.43 (×2): empty, 59% on W, 30% on S, 10% on H"], "r²SCAN+rVV10 with spin–orbit coupling": ["0.73 (×2): empty", "0.87 (×2): empty"]}, "charge_correction_eV": 0.78, "nearest_atoms": ["H 0.00 0.00 0.91", "W -1.54 0.89 -0.09", "W 1.54 0.89 -0.09", "W 0.00 -1.78 -0.09", "S 0.00 0.00 -1.68", "S -1.54 2.67 1.51", "S 1.55 -2.68 1.51", "S 3.09 0.00 1.51", "S 1.55 2.67 1.51", "S -3.09 0.00 1.51", "S -1.54 -2.68 1.51"]}, {"charge": 0, "method": "HSE06", "net_spin_μB": 1, "structure": "One H lies 0.53 Å inwards and 0.37 Å sideways from a site of S, with 2 W at 1.91 Å. From it, that site's other neighbours are 1 W at 2.50 Å.", "largest_moments_μB": ["W 0.62", "W 0.06", "W 0.06"], "Bader_charges_e": ["H -0.41"], "one_electron_levels_in_the_gap_eV": {"HSE06": ["0.63: up, filled, 61% on W, 31% on S, 8% on H", "1.81: up, empty, 61% on W, 29% on S, 10% on H", "1.89: down, empty, 61% on W, 29% on S, 10% on H", "2.00: down, empty, 60% on W, 33% on S, 7% on H"], "r²SCAN+rVV10 with spin–orbit coupling": ["0.62: filled", "1.15: empty", "1.19: empty", "1.35: empty"]}, "nearest_atoms": ["H 0.00 0.00 0.97", "W 0.27 -1.58 -0.07", "W -1.24 1.02 -0.07", "W 1.93 1.11 -0.17", "S 0.33 0.19 -1.67", "S -1.26 -2.50 1.52", "S -2.79 0.16 1.52", "S -1.21 2.84 1.51", "S 1.85 -2.47 1.51", "S 1.89 2.85 1.48", "S 3.42 0.21 1.48", "W -2.83 -1.63 -0.05"]}, {"charge": -1, "method": "HSE06", "net_spin_μB": 2, "structure": "One H lies 0.68 Å inwards from a site of S, with 3 W at 2.02 (×2) and 2.04 Å.", "largest_moments_μB": ["W 0.55", "W 0.54", "W 0.54"], "Bader_charges_e": ["H -0.40"], "one_electron_levels_in_the_gap_eV": {"HSE06": ["1.12 (×2): up, filled, 60% on W, 29% on S, 11% on H", "0.04: down, filled, 57% on W, 42% on S"], "r²SCAN+rVV10 with spin–orbit coupling": ["0.92: filled", "1.06: filled", "1.64: empty"]}, "charge_correction_eV": 0.79, "nearest_atoms": ["H 0.00 0.00 0.81", "W 1.55 0.90 -0.13", "W -0.01 -1.80 -0.13", "W -1.57 0.90 -0.13", "S -0.01 0.00 -1.71", "S 1.53 -2.67 1.49", "S -3.09 0.01 1.50", "S -1.55 2.67 1.50", "S 3.07 0.01 1.49", "S 1.53 2.67 1.50", "S -1.55 -2.67 1.50"], "next_states_found": [{"higher_by_eV": {"HSE06": 0.08}, "net_spin_μB": 0, "structure": "One H lies 0.59 Å inwards and 0.42 Å sideways from a site of S, with 3 W at 1.79, 2.21 and 2.27 Å."}]}], "run_times": ["r²SCAN+rVV10 single point in our DFT code (48 atoms): 13 s on 4 vCPUs (AMD EPYC).", "r²SCAN+rVV10 rough relaxations of the search, up to eight in turn, in our DFT code, 17 runs (48 atoms): 20 to 873 s each on 4 vCPUs (AMD EPYC, Intel Xeon).", "relaxations with a learned potential, and not DFT (48 atoms): 12 s on one shared H100.", "relaxations with the learned potential PET-MAD, and not DFT (48 atoms): 78 s on 16 vCPUs (Intel Xeon).", "r²SCAN+rVV10 single point in our DFT code, 5 runs (108 atoms): 25 to 73 s each on 16 vCPUs (AMD EPYC).", "r²SCAN+rVV10 relaxation in our DFT code, 10 runs (108 atoms): 39 to 225 s each on 16 vCPUs (AMD EPYC, Intel Xeon).", "HSE06 single point in our DFT code (108 atoms): 15 s on one H200.", "HSE06 relaxation in our DFT code, 7 runs (108 atoms): 11 to 74 s each on one H200.", "HSE06 relaxation in our DFT code, 2 runs (108 atoms): 11 to 13 s each on one H100.", "HSE06 search for a lower electronic state in our DFT code, 3 runs (108 atoms): 36 to 41 s each on one H200.", "r²SCAN+rVV10 search for a lower electronic state in our DFT code, 4 runs (108 atoms): 169 to 287 s each on 16 vCPUs (AMD EPYC).", "screened hybrid single point in our DFT code (108 atoms): 26 s on one H100.", "screened hybrid single point with a search for a lower electronic state in our DFT code, 2 runs (108 atoms): 39 to 93 s each on one H200.", "rev-vdW-DF2 single point in our DFT code (108 atoms): 22 s on 16 vCPUs (AMD EPYC).", "rev-vdW-DF2 relaxation with a search for a lower electronic state in our DFT code, 3 runs (108 atoms): 69 to 168 s each on 16 vCPUs (AMD EPYC).", "r²SCAN+rVV10 spin–orbit single point in our DFT code (108 atoms): 12 s on one H200.", "r²SCAN+rVV10 spin–orbit single point with a search for a lower electronic state in our DFT code, 3 runs (108 atoms): 18 to 49 s each on one H200.", "r²SCAN+rVV10 single point in our DFT code (243 atoms): 13 s on one H200.", "r²SCAN+rVV10 relaxation in our DFT code, 3 runs (243 atoms): 15 to 33 s each on one H200.", "HSE06 search for a lower electronic state in our DFT code (108 atoms): 2,587 s on 32 vCPUs (Intel Xeon).", "screened hybrid single point with a search for a lower electronic state in our DFT code (108 atoms): 98 s on one H100."]}